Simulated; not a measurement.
{"formula": "Ba2InGeSe5", "space_group": "Cmc2_1", "property": "relaxed structure and formation energy", "method": {"name": "r²SCAN+rVV10", "program": "dft"}, "notes": ["A learned potential took the relaxation's first steps, and DFT finished it. No distortion of lower symmetry was looked for, except any that an order of spins or orbitals brings, so the crystal may be unstable against one.", "The hull is built from a list of measured and predicted phases of these elements, in the same method. Most of those were relaxed by a learned potential and then loosely by DFT, which in a few left the potential's cell as it was.", "The states at the Fermi level are averaged over about 0.1 eV.", "A label such as Ba1 counts that element's sites, in the structure's order.", "The formation energy is relative to bcc Ba, fcc In, diamond Ge and trigonal Se.", "Our list of phases has no other structure of this formula, so none was compared."], "values": {"formation_energy_eV_per_atom": -1.324, "energy_above_hull_meV_per_atom": 99, "cohesive_energy_eV_per_atom": 4.06, "band_gap_eV": 0.0, "states_at_fermi_level_per_eV_per_atom": 0.24, "unenhanced_sommerfeld_coefficient_mJ_per_K2_per_mol_of_atoms": 0.57, "density_g_per_cm3": 5.49, "volume_Å3_per_atom": 28.78, "magnetic_order": "none", "dimensions_of_bonding": 3, "is_polar": true, "nearest_neighbours_Å": {"Ge–Se": 2.41, "In–Se": 2.56, "Ba–Se": 3.25}, "neighbours": {"Ba1 and Ba2": "8 Se at 3.25 to 3.57 Å", "In": "4 Se (1 at 2.56, 2 at 2.59 and 1 at 2.66 Å) [InSe₄ tetrahedron, angles 98 to 113°]", "Ge": "5 Se (1 at 2.41, 2 at 2.71 and 2 at 2.86 Å) [distorted GeSe₅ square pyramid]", "Se1": "2 In at 2.59 Å (111° apart) and 2 Ba at 3.42 Å", "Se2": "2 Ge at 2.71 Å (103° apart) and 3 Ba (1 at 3.26 and 2 at 3.33 Å)", "Se3": "1 In at 2.66 Å, 2 Ge at 2.86 Å and 3 Ba (1 at 3.52 and 2 at 3.57 Å)", "Se4": "1 Ge at 2.41 Å and 4 Ba (2 at 3.29 and 2 at 3.31 Å)", "Se5": "1 In at 2.56 Å and 4 Ba (2 at 3.25 and 2 at 3.26 Å)"}, "shortest_distances_of_other_pairs_Å": {"In–Ge": 3.85}, "lowest_mixture_of_other_formulas": [{"formula": "Ba2GeSe4", "space_group": "P2_1/m", "share_of_atoms": 0.583, "formation_energy_eV_per_atom": -1.604, "structure_is_from": "the Materials Project"}, {"formula": "BaIn2Se4", "space_group": "Fddd", "share_of_atoms": 0.389, "formation_energy_eV_per_atom": -1.252, "structure_is_from": "the Materials Project"}, {"formula": "Ge", "share_of_atoms": 0.028}], "energy_above_that_mixture_meV_per_atom": 99}, "structure": {"cell": {"a": 4.25, "b": 19.103, "c": 12.76}, "sites": [["Ba", "4a", 0, 0.1156, 0], ["Ba", "4a", 0, 0.1268, 0.3879], ["In", "4a", 0, 0.4334, 0.2344], ["Ge", "4a", 0, 0.2289, 0.6687], ["Se", "4a", 0, 0.0428, 0.6246], ["Se", "4a", 0, 0.2841, 0.0388], ["Se", "4a", 0, 0.3035, 0.3106], ["Se", "4a", 0, 0.3542, 0.6915], ["Se", "4a", 0, 0.4986, 0.4093]], "relaxed_in": "r²SCAN+rVV10", "before_relaxation": {"source": "a calculated one from the Alexandria database", "space_group": "Cmc2_1", "cell": {"a": 4.308, "b": 19.499, "c": 12.922}, "sites": [["Ba", "4a", 0, 0.1152, 0], ["Ba", "4a", 0, 0.126, 0.3861], ["In", "4a", 0, 0.4331, 0.2315], ["Ge", "4a", 0, 0.229, 0.6658], ["Se", "4a", 0, 0.0435, 0.6207], ["Se", "4a", 0, 0.2826, 0.0349], ["Se", "4a", 0, 0.304, 0.3054], ["Se", "4a", 0, 0.3538, 0.6904], ["Se", "4a", 0, 0.4977, 0.4067]]}}, "notes_on_the_results": {"notes": ["Through its 8 Se, Ba1 shares faces with 3 Ba, edges with 3 Ba, 2 In and 3 Ge, and corners with 4 Ba, 2 In and 2 Ge. Through its 8 Se, Ba2 shares faces with 3 Ba, edges with 3 Ba and 3 Ge, and corners with 4 Ba, 5 In and 2 Ge. Through its 4 Se, In shares edges with 2 Ba, and corners with 7 Ba, 2 In (In–Se–In 111°) and 2 Ge. Through its 5 Se, Ge shares edges with 6 Ba and 2 Ge, and corners with 4 Ba and 2 In.", "No lower state came from starting with parallel or opposed spins.", "It has no gap, as the valence and conduction bands overlap, by at least 0.69 eV."], "on_the_method": {"known_error": "On compounds with a large volume per atom in our tests, it missed measured formation enthalpies by 0.06 eV per atom and volumes by 1.7% on average. Its competing phases and elements may have used any of our builds. Put on one zero, their energies agreed within 0.13 meV per atom in nine of ten, but about one magnetic run in fifty ended in another state."}}, "run_times": {"relaxation_and_ground_state": ["The learned potential PET-MAD, first guess at the structure, which DFT may not use (18 atoms): 11 s on 4 vCPUs (AMD EPYC).", "r²SCAN+rVV10 single point (18 atoms, 20 k-points, spin-polarised): 33 s on 4 vCPUs (AMD EPYC).", "r²SCAN+rVV10 single point, 8 runs: from 11 s (18 atoms, 81 k-points, light settings) to 56 s (36 atoms, 40 k-points, spin-polarised, light settings) on 16 vCPUs (AMD EPYC), summing to 4.0 min.", "r²SCAN+rVV10 relaxation (18 atoms, 80 k-points, 8 steps): 54 s on 16 vCPUs (AMD EPYC).", "r²SCAN+rVV10 single point with band energies, 2 runs (18 atoms, 80 k-points): 36 s (bands at 24 k-points) and 55 s (bands at 118 k-points) on 16 vCPUs (AMD EPYC).", "Together these used 1.8 vCPU-hours."]}}